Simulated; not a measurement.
{"series": "Ions by the loss of X from Mn(CO)X, in the gas", "what_changes": "the ligand X", "about": "These values are gathered from the members' own records, and the series may have further members that aren't given here. A pair of members is compared in the methods that have both. The methods disagree on it if two put it in opposite orders, each by more than any stated margin, and it's otherwise too close to tell if one is within that margin. Signs are counted likewise. A percentage is null where the mean size is within the margin. Agreement between methods doesn't show that they're right.", "quantities": [{"quantity": "the threshold at 0 K of dissociative attachment, with the electron on what is lost, in eV", "methods_and_checks": ["A threshold is the least energy that an electron has to bring for the parts at rest, with no barrier or resonance calculated, and a negative one means that the step gives out energy. Single points in PySCF, in a triple-zeta basis with diffuse functions (quadruple zeta for CCSD(T)), on ωB97X-D3(BJ) structures, with a shared spin–orbit shift and, unless the value is vertical, zero-point energy. A member may never have been made. Each ion has the lowest form that any start reached. Other isomers weren't searched for, and may lie lower. Thresholds of attachment aren't checked against measurements."], "members": [{"member": "e⁻ + Mn(MeCp)(CO) → Mn(CO) + MeCp⁻ (X = MeCp, methylcyclopentadienyl)", "note": "Mn(CO) has its CO only loosely held, 4.1 Å from Mn at the nearest, with no true bond. In the reference determinant of CCSD(T), Mn(MeCp)(CO) is a mixture of spins (⟨S²⟩ is 6.59, against 6.00 for a pure quintet), which makes CCSD(T) and B2GP-PLYP-D3(BJ) less sure.", "ωB97M-V": 1.14, "PBE0-D3(BJ)": 1.72, "r²SCAN-D4": 2.33, "B2GP-PLYP-D3(BJ)": 0.92, "CCSD(T)": 1.27}, {"member": "e⁻ + MnH(CO) → Mn(CO) + H⁻ (X = H)", "note": "Mn(CO) has its CO only loosely held, 4.1 Å from Mn at the nearest, with no true bond. In the reference determinant of CCSD(T), MnH(CO) is a mixture of spins (⟨S²⟩ is 6.69, against 6.00 for a pure quintet), which makes CCSD(T) and B2GP-PLYP-D3(BJ) less sure.", "ωB97M-V": 1.38, "PBE0-D3(BJ)": 2.02, "r²SCAN-D4": 2.47, "B2GP-PLYP-D3(BJ)": 1.37, "CCSD(T)": 1.32}, {"member": "e⁻ + MnMe(CO) → Mn(CO) + CH3⁻ (X = Me)", "note": "Mn(CO) has its CO only loosely held, 4.1 Å from Mn at the nearest, with no true bond. In the reference determinant of CCSD(T), MnMe(CO) is a mixture of spins (⟨S²⟩ is 6.70, against 6.00 for a pure quintet), which makes CCSD(T) and B2GP-PLYP-D3(BJ) less sure. MnMe(CO) keeps 1 imaginary mode, of up to 76i cm⁻¹, which pushing the atoms that way didn't remove.", "ωB97M-V": 1.87, "PBE0-D3(BJ)": 2.52, "r²SCAN-D4": 2.96, "B2GP-PLYP-D3(BJ)": 1.75, "CCSD(T)": 1.8}, {"member": "e⁻ + MnCl(CO) → Mn(CO) + Cl⁻ (X = Cl)", "note": "Mn(CO) has its CO only loosely held, 4.1 Å from Mn at the nearest, with no true bond. In the reference determinant of CCSD(T), MnCl(CO) is a mixture of spins (⟨S²⟩ is 6.62, against 6.00 for a pure quintet), which makes CCSD(T) and B2GP-PLYP-D3(BJ) less sure.", "ωB97M-V": 0.34, "PBE0-D3(BJ)": 0.96, "r²SCAN-D4": 1.48, "B2GP-PLYP-D3(BJ)": 0.19, "CCSD(T)": 0.31}, {"member": "e⁻ + MnBr(CO) → Mn(CO) + Br⁻ (X = Br)", "note": "Mn(CO) has its CO only loosely held, 4.1 Å from Mn at the nearest, with no true bond. In the reference determinant of CCSD(T), MnBr(CO) is a mixture of spins (⟨S²⟩ is 6.61, against 6.00 for a pure quintet), which makes CCSD(T) and B2GP-PLYP-D3(BJ) less sure.", "ωB97M-V": 0.04, "PBE0-D3(BJ)": 0.65, "r²SCAN-D4": 1.15, "B2GP-PLYP-D3(BJ)": -0.1, "CCSD(T)": -0.01}, {"member": "e⁻ + MnI(CO) → Mn(CO) + I⁻ (X = I)", "note": "Mn(CO) has its CO only loosely held, 4.1 Å from Mn at the nearest, with no true bond. In the reference determinant of CCSD(T), MnI(CO) is a mixture of spins (⟨S²⟩ is 6.60, against 6.00 for a pure quintet), which makes CCSD(T) and B2GP-PLYP-D3(BJ) less sure.", "ωB97M-V": -0.32, "PBE0-D3(BJ)": 0.3, "r²SCAN-D4": 0.77, "B2GP-PLYP-D3(BJ)": -0.42, "CCSD(T)": -0.39}], "agreement": {"margin": 0.05, "all methods": {"on_each_member's_sign": {"agree": 4, "disagree": 2}, "on_each_pair's_order": {"agree": 14, "disagree": 0, "too_close_to_tell": 1}}, "PBE0-D3(BJ) against ωB97M-V": {"on_each_member's_sign": {"agree": 4, "disagree": 1, "too_close_to_tell": 1}, "on_each_pair's_order": {"agree": 15, "disagree": 0}, "mean_difference": 0.62, "mean_absolute_difference_as_percent_of_the_mean_size": 73.1, "mean_absolute_difference_in_changes_between_members_as_percent_of_their_mean_size": 2.8}, "r²SCAN-D4 against ωB97M-V": {"on_each_member's_sign": {"agree": 4, "disagree": 1, "too_close_to_tell": 1}, "on_each_pair's_order": {"agree": 15, "disagree": 0}, "mean_difference": 1.12, "mean_absolute_difference_as_percent_of_the_mean_size": 131.8, "mean_absolute_difference_in_changes_between_members_as_percent_of_their_mean_size": 4.2}, "B2GP-PLYP-D3(BJ) against ωB97M-V": {"on_each_member's_sign": {"agree": 5, "disagree": 0, "too_close_to_tell": 1}, "on_each_pair's_order": {"agree": 15, "disagree": 0}, "mean_difference": -0.123, "mean_absolute_difference_as_percent_of_the_mean_size": 14.5, "mean_absolute_difference_in_changes_between_members_as_percent_of_their_mean_size": 7.7}, "CCSD(T) against ωB97M-V": {"on_each_member's_sign": {"agree": 5, "disagree": 0, "too_close_to_tell": 1}, "on_each_pair's_order": {"agree": 14, "disagree": 0, "too_close_to_tell": 1}, "mean_difference": -0.025, "mean_absolute_difference_as_percent_of_the_mean_size": 8.1, "mean_absolute_difference_in_changes_between_members_as_percent_of_their_mean_size": 7.2}}}, {"quantity": "the threshold at 0 K of dissociative ionisation, in eV", "methods_and_checks": ["A threshold is the least energy that an electron has to bring for the parts at rest, with no barrier or resonance calculated, and a negative one means that the step gives out energy. Single points in PySCF, in a triple-zeta basis with diffuse functions (quadruple zeta for CCSD(T)), on ωB97X-D3(BJ) structures, with a shared spin–orbit shift and, unless the value is vertical, zero-point energy. A member may never have been made. Each ion has the lowest form that any start reached. Other isomers weren't searched for, and may lie lower. The check that follows covers only the members that are marked as within it. On 16 measured thresholds of dissociative ionisation (of halomethanes, three hydrides and three carbonyls), ωB97M-V is off by a mean of 0.25 eV (2.1%), which passes the limit of 3% that was set beforehand, as do its trends."], "members": [{"member": "e⁻ + Mn(MeCp)(CO) → Mn(CO)⁺ + MeCp + 2 e⁻ (X = MeCp, methylcyclopentadienyl)", "note": "CCSD(T) is unsure, since its triples move it by 0.62 eV for this value. In the reference determinant of CCSD(T), Mn(MeCp)(CO) is a mixture of spins (⟨S²⟩ is 6.59, against 6.00 for a pure quintet), which makes CCSD(T) and B2GP-PLYP-D3(BJ) less sure.", "ωB97M-V": 9.86, "PBE0-D3(BJ)": 9.87, "r²SCAN-D4": 10.24, "B2GP-PLYP-D3(BJ)": 9.41, "CCSD(T)": 9.86}, {"member": "e⁻ + MnH(CO) → Mn(CO)⁺ + H + 2 e⁻ (X = H)", "note": "In the reference determinant of CCSD(T), MnH(CO) is a mixture of spins (⟨S²⟩ is 6.69, against 6.00 for a pure quintet), which makes CCSD(T) and B2GP-PLYP-D3(BJ) less sure.", "ωB97M-V": 9.26, "PBE0-D3(BJ)": 9.21, "r²SCAN-D4": 9.56, "B2GP-PLYP-D3(BJ)": 8.71, "CCSD(T)": 8.97}, {"member": "e⁻ + MnMe(CO) → Mn(CO)⁺ + CH3 + 2 e⁻ (X = Me)", "note": "In the reference determinant of CCSD(T), MnMe(CO) is a mixture of spins (⟨S²⟩ is 6.70, against 6.00 for a pure quintet), which makes CCSD(T) and B2GP-PLYP-D3(BJ) less sure. MnMe(CO) keeps 1 imaginary mode, of up to 76i cm⁻¹, which pushing the atoms that way didn't remove.", "ωB97M-V": 9.04, "PBE0-D3(BJ)": 9.05, "r²SCAN-D4": 9.23, "B2GP-PLYP-D3(BJ)": 8.53, "CCSD(T)": 8.79}, {"member": "e⁻ + MnCl(CO) → Mn(CO)⁺ + Cl + 2 e⁻ (X = Cl)", "note": "In the reference determinant of CCSD(T), MnCl(CO) is a mixture of spins (⟨S²⟩ is 6.62, against 6.00 for a pure quintet), which makes CCSD(T) and B2GP-PLYP-D3(BJ) less sure.", "ωB97M-V": 11.04, "PBE0-D3(BJ)": 11.08, "r²SCAN-D4": 11.45, "B2GP-PLYP-D3(BJ)": 10.53, "CCSD(T)": 10.77}, {"member": "e⁻ + MnBr(CO) → Mn(CO)⁺ + Br + 2 e⁻ (X = Br)", "note": "In the reference determinant of CCSD(T), MnBr(CO) is a mixture of spins (⟨S²⟩ is 6.61, against 6.00 for a pure quintet), which makes CCSD(T) and B2GP-PLYP-D3(BJ) less sure.", "ωB97M-V": 10.39, "PBE0-D3(BJ)": 10.52, "r²SCAN-D4": 10.89, "B2GP-PLYP-D3(BJ)": 9.97, "CCSD(T)": 10.18}, {"member": "e⁻ + MnI(CO) → Mn(CO)⁺ + I + 2 e⁻ (X = I)", "note": "In the reference determinant of CCSD(T), MnI(CO) is a mixture of spins (⟨S²⟩ is 6.60, against 6.00 for a pure quintet), which makes CCSD(T) and B2GP-PLYP-D3(BJ) less sure.", "ωB97M-V": 9.72, "PBE0-D3(BJ)": 9.87, "r²SCAN-D4": 10.18, "B2GP-PLYP-D3(BJ)": 9.33, "CCSD(T)": 9.48}], "agreement": {"margin": 0.05, "all methods": {"on_each_member's_sign": {"agree": 6, "disagree": 0}, "on_each_pair's_order": {"agree": 14, "disagree": 0, "too_close_to_tell": 1}}, "PBE0-D3(BJ) against ωB97M-V": {"on_each_member's_sign": {"agree": 6, "disagree": 0}, "on_each_pair's_order": {"agree": 14, "disagree": 0, "too_close_to_tell": 1}, "mean_difference": 0.0483, "mean_absolute_difference_as_percent_of_the_mean_size": 0.7, "mean_absolute_difference_in_changes_between_members_as_percent_of_their_mean_size": 10.3}, "r²SCAN-D4 against ωB97M-V": {"on_each_member's_sign": {"agree": 6, "disagree": 0}, "on_each_pair's_order": {"agree": 15, "disagree": 0}, "mean_difference": 0.373, "mean_absolute_difference_as_percent_of_the_mean_size": 3.8, "mean_absolute_difference_in_changes_between_members_as_percent_of_their_mean_size": 15.2}, "B2GP-PLYP-D3(BJ) against ωB97M-V": {"on_each_member's_sign": {"agree": 6, "disagree": 0}, "on_each_pair's_order": {"agree": 15, "disagree": 0}, "mean_difference": -0.472, "mean_absolute_difference_as_percent_of_the_mean_size": 4.8, "mean_absolute_difference_in_changes_between_members_as_percent_of_their_mean_size": 8.4}, "CCSD(T) against ωB97M-V": {"on_each_member's_sign": {"agree": 6, "disagree": 0}, "on_each_pair's_order": {"agree": 15, "disagree": 0}, "mean_difference": -0.21, "mean_absolute_difference_as_percent_of_the_mean_size": 2.1, "mean_absolute_difference_in_changes_between_members_as_percent_of_their_mean_size": 12.1}}}, {"quantity": "the threshold at 0 K of dissociative attachment, with the electron on what remains, in eV", "methods_and_checks": ["A threshold is the least energy that an electron has to bring for the parts at rest, with no barrier or resonance calculated, and a negative one means that the step gives out energy. Single points in PySCF, in a triple-zeta basis with diffuse functions (quadruple zeta for CCSD(T)), on ωB97X-D3(BJ) structures, with a shared spin–orbit shift and, unless the value is vertical, zero-point energy. A member may never have been made. Each ion has the lowest form that any start reached. Other isomers weren't searched for, and may lie lower. Thresholds of attachment aren't checked against measurements."], "members": [{"member": "e⁻ + Mn(MeCp)(CO) → Mn(CO)⁻ (rearranged) + MeCp (X = MeCp, methylcyclopentadienyl)", "note": "Mn(CO)⁻ has 1 new Mn–C contact at a bonding distance (2.06 Å). So this value isn't comparable with an intact ion's. In the reference determinant of CCSD(T), Mn(MeCp)(CO) is a mixture of spins (⟨S²⟩ is 6.59, against 6.00 for a pure quintet), which makes CCSD(T) and B2GP-PLYP-D3(BJ) less sure. In ωB97M-V, Mn(CO)⁻ is a mixture of spins (⟨S²⟩ is 6.78, against 6.00 for a pure quintet), and no energy is corrected for that.", "ωB97M-V": 2.58, "PBE0-D3(BJ)": 2.71, "r²SCAN-D4": 2.86, "B2GP-PLYP-D3(BJ)": 2.57, "CCSD(T)": 2.79}, {"member": "e⁻ + MnH(CO) → Mn(CO)⁻ (rearranged) + H (X = H)", "note": "Mn(CO)⁻ has 1 new Mn–C contact at a bonding distance (2.06 Å). So this value isn't comparable with an intact ion's. In the reference determinant of CCSD(T), MnH(CO) is a mixture of spins (⟨S²⟩ is 6.69, against 6.00 for a pure quintet), which makes CCSD(T) and B2GP-PLYP-D3(BJ) less sure. In ωB97M-V, Mn(CO)⁻ is a mixture of spins (⟨S²⟩ is 6.78, against 6.00 for a pure quintet), and no energy is corrected for that.", "ωB97M-V": 1.99, "PBE0-D3(BJ)": 2.05, "r²SCAN-D4": 2.18, "B2GP-PLYP-D3(BJ)": 1.87, "CCSD(T)": 1.91}, {"member": "e⁻ + MnMe(CO) → Mn(CO)⁻ (rearranged) + CH3 (X = Me)", "note": "Mn(CO)⁻ has 1 new Mn–C contact at a bonding distance (2.06 Å). So this value isn't comparable with an intact ion's. In the reference determinant of CCSD(T), MnMe(CO) is a mixture of spins (⟨S²⟩ is 6.70, against 6.00 for a pure quintet), which makes CCSD(T) and B2GP-PLYP-D3(BJ) less sure. MnMe(CO) keeps 1 imaginary mode, of up to 76i cm⁻¹, which pushing the atoms that way didn't remove. Its own record has more doubts.", "ωB97M-V": 1.77, "PBE0-D3(BJ)": 1.89, "r²SCAN-D4": 1.85, "B2GP-PLYP-D3(BJ)": 1.69, "CCSD(T)": 1.72}, {"member": "e⁻ + MnCl(CO) → Mn(CO)⁻ (rearranged) + Cl (X = Cl)", "note": "Mn(CO)⁻ has 1 new Mn–C contact at a bonding distance (2.06 Å). So this value isn't comparable with an intact ion's. In the reference determinant of CCSD(T), MnCl(CO) is a mixture of spins (⟨S²⟩ is 6.62, against 6.00 for a pure quintet), which makes CCSD(T) and B2GP-PLYP-D3(BJ) less sure. In ωB97M-V, Mn(CO)⁻ is a mixture of spins (⟨S²⟩ is 6.78, against 6.00 for a pure quintet), and no energy is corrected for that.", "ωB97M-V": 3.77, "PBE0-D3(BJ)": 3.92, "r²SCAN-D4": 4.07, "B2GP-PLYP-D3(BJ)": 3.69, "CCSD(T)": 3.7}, {"member": "e⁻ + MnBr(CO) → Mn(CO)⁻ (rearranged) + Br (X = Br)", "note": "Mn(CO)⁻ has 1 new Mn–C contact at a bonding distance (2.06 Å). So this value isn't comparable with an intact ion's. In the reference determinant of CCSD(T), MnBr(CO) is a mixture of spins (⟨S²⟩ is 6.61, against 6.00 for a pure quintet), which makes CCSD(T) and B2GP-PLYP-D3(BJ) less sure. In ωB97M-V, Mn(CO)⁻ is a mixture of spins (⟨S²⟩ is 6.78, against 6.00 for a pure quintet), and no energy is corrected for that.", "ωB97M-V": 3.11, "PBE0-D3(BJ)": 3.35, "r²SCAN-D4": 3.5, "B2GP-PLYP-D3(BJ)": 3.13, "CCSD(T)": 3.11}, {"member": "e⁻ + MnI(CO) → Mn(CO)⁻ (rearranged) + I (X = I)", "note": "Mn(CO)⁻ has 1 new Mn–C contact at a bonding distance (2.06 Å). So this value isn't comparable with an intact ion's. In the reference determinant of CCSD(T), MnI(CO) is a mixture of spins (⟨S²⟩ is 6.60, against 6.00 for a pure quintet), which makes CCSD(T) and B2GP-PLYP-D3(BJ) less sure. In ωB97M-V, Mn(CO)⁻ is a mixture of spins (⟨S²⟩ is 6.78, against 6.00 for a pure quintet), and no energy is corrected for that.", "ωB97M-V": 2.45, "PBE0-D3(BJ)": 2.71, "r²SCAN-D4": 2.8, "B2GP-PLYP-D3(BJ)": 2.48, "CCSD(T)": 2.41}], "agreement": {"margin": 0.05, "all methods": {"on_each_member's_sign": {"agree": 6, "disagree": 0}, "on_each_pair's_order": {"agree": 14, "disagree": 0, "too_close_to_tell": 1}}, "PBE0-D3(BJ) against ωB97M-V": {"on_each_member's_sign": {"agree": 6, "disagree": 0}, "on_each_pair's_order": {"agree": 14, "disagree": 0, "too_close_to_tell": 1}, "mean_difference": 0.16, "mean_absolute_difference_as_percent_of_the_mean_size": 6.1, "mean_absolute_difference_in_changes_between_members_as_percent_of_their_mean_size": 10.2}, "r²SCAN-D4 against ωB97M-V": {"on_each_member's_sign": {"agree": 6, "disagree": 0}, "on_each_pair's_order": {"agree": 15, "disagree": 0}, "mean_difference": 0.265, "mean_absolute_difference_as_percent_of_the_mean_size": 10.1, "mean_absolute_difference_in_changes_between_members_as_percent_of_their_mean_size": 15.2}, "B2GP-PLYP-D3(BJ) against ωB97M-V": {"on_each_member's_sign": {"agree": 6, "disagree": 0}, "on_each_pair's_order": {"agree": 15, "disagree": 0}, "mean_difference": -0.04, "mean_absolute_difference_as_percent_of_the_mean_size": 2.2, "mean_absolute_difference_in_changes_between_members_as_percent_of_their_mean_size": 8.3}, "CCSD(T) against ωB97M-V": {"on_each_member's_sign": {"agree": 6, "disagree": 0}, "on_each_pair's_order": {"agree": 15, "disagree": 0}, "mean_difference": -0.005, "mean_absolute_difference_as_percent_of_the_mean_size": 2.9, "mean_absolute_difference_in_changes_between_members_as_percent_of_their_mean_size": 12.4}}}]}